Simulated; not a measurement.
{"formula": "Al2GeO5", "space_group": "P-1", "property": "point defect", "of": {"defect": "F on O's site", "site": ["O", "2i", 0.3215, 0.1185, 0.3183]}, "method": {"name": "r²SCAN supercell at one k-point, searched from several starting structures in PBEsol, corrected for its size, and set against HSE06's band edges", "program": "VASP 6.6.1, with our DFT code for the band edges and the permittivity, and pydefect 0.10.1 for the correction"}, "notes": ["The remaining notes are on the crystal's structure and ground state.", "The gap in r²SCAN is typically 20 to 30% too narrow, by our tests."], "caution": "Some of these results are doubtful; see the notes after them.", "values": {"host_band_gap_eV": 6.04, "stable_charges": null, "transition_levels": [{"charges": "+1/0", "above_valence_band_eV": null, "below_conduction_band_eV": null}, {"charges": "0/-1", "above_valence_band_eV": null, "below_conduction_band_eV": null}], "formation_energy_with_fermi_level_at_valence_band_top_eV": {"+1": -2.27, "0": null, "-1": 8.7}, "formation_energy_with_fermi_level_in_mid_gap_eV": 0.75, "growth_for_these_energies": {"favours_the_defect": "most", "chemical_potentials_from_elements_at_0_K_eV": {"F": -4.02, "O": -2.77}, "in_equilibrium_with": ["elemental Ge", "solid Al₂O₃ from the Materials Project", "solid Al₂GeO₄F₂ from the Materials Project"]}, "unpaired_electrons": {"+1": 0, "0": 1, "-1": 0}}, "structure": {"cell": {"a": 5.641, "b": 7.262, "c": 8.03, "alpha": 73.91, "beta": 89.86, "gamma": 78.86}, "sites": [["Al", "2i", 0.0446, 0.3177, 0.2971], ["Al", "2i", 0.1409, 0.9025, 0.3898], ["Al", "2i", 0.3392, 0.1078, 0.0885], ["Al", "2i", 0.4484, 0.7083, 0.6974], ["Ge", "2i", 0.2059, 0.7015, 0.066], ["Ge", "2i", 0.309, 0.2944, 0.6679], ["O", "2i", 0.048, 0.2918, 0.0597], ["O", "2i", 0.0583, 0.2833, 0.5475], ["O", "2i", 0.1367, 0.8826, 0.631], ["O", "2i", 0.1639, 0.8989, 0.159], ["O", "2i", 0.2519, 0.5117, 0.7326], ["O", "2i", 0.258, 0.4882, 0.2438], ["O", "2i", 0.3215, 0.1185, 0.3183], ["O", "2i", 0.3732, 0.1029, 0.8625], ["O", "2i", 0.4425, 0.7256, 0.4607], ["O", "2i", 0.4465, 0.7171, 0.9284]], "relaxed_in": "r²SCAN", "starting_structure": "a guess, made by putting other elements into another crystal's structure, and relaxing or resizing it with learned potentials"}, "ground_state": {"method": "r²SCAN", "program": "our DFT code", "energy_above_hull_meV_per_atom": 0, "magnetic_order": "none"}, "notes_on_the_results": {"notes": ["Charges from +1 to −1 were calculated, in a supercell of 96 atoms whose images lie 9.8 Å apart. There, at one mean-value k-point, away from Γ, VASP relaxed 13 defect structures with PBEsol, and then, with r²SCAN, the best at each charge that the defect held. A relaxation stops, often at its first step in the second functional, once it is predicted to gain under 4 meV more in the first or 8 meV in the second, and that gain is counted. One that runs out of steps may have up to 50 meV left. The size correction (after Kumagai and Oba) uses a static permittivity of 8.0 to 9.1 by axis. Of three sites it is on the one that is lowest at a charge of +1, by 0.28 and 0.51 eV in PBEsol. Its other charges were started only there, and on another site its levels may differ. Of the ten sites that O has, only three were calculated.", "Aligned by the mean electrostatic potential, HSE06's valence-band top lies 0.91 eV below r²SCAN's, and its conduction-band bottom 0.26 eV above r²SCAN's, whose gap is 4.87 eV with the supercell's settings. Unless it is said below, a deep level stays put while those edges move, so its depth changes by that edge's shift.", "The charges' crossing (+1/−1) lies 5.48 eV above the valence-band top.", "At a charge of +1, it has 4 Al at 1.99 to 2.14 Å, where O had 4 Al at 1.87 to 1.99 Å. At a charge of −1, it has 3 Al at 1.89 to 2.08 Å, where O had 4 Al at 1.87 to 1.99 Å (of which 1 Al is now 2.43 Å away), and lies 0.3 Å off the site, and one O atom has moved 1.0 Å towards the defect's site. At a charge of 0 the defect has the localised electron. 36% of its orbital is on one Ge, with 54% in all on four O nearby. The Ge's 4 bonds to O, of 1.77 Å, lengthen by between 0.11 and 0.18 Å.", "The following capture's numbers are only for information, and aren't settled, since the energy of one of its two charges isn't. At a charge of 0 the defect can capture a hole from the valence-band top, which frees 5.27 eV. The atoms then move, by 1.8 amu^½ Å in mass-weighted distance, and give 1.72 eV to phonons, so the emission peaks at 3.56 eV. Of that relaxation, 0.36 eV is the correction for the cell's size, mostly for the ions' polarisation beyond it. The motion and its forces are only those within the cell. By the forces that set off that motion, the phonons' mean energy is 83 meV, and so the Huang–Rhys factor is 21. That makes the band 0.89 eV wide at half its height in the cold, and 0.93 eV at 300 K. The two states' parabolas cross 1.8 eV up, which is the classical barrier to capture without light. Any error in HSE06's gap passes into these energies.", "At a charge of −1 the extra electrons spread widely from each of the search's usual starting structures that settled in PBEsol, whose conduction band lies too low. So four distorted starting structures were relaxed again at a k-point where that band lies 0.65 eV higher. The lowest structure that kept those electrons localised was relaxed in r²SCAN at the usual k-point, and kept them there too.", "At a charge of 0 the electron is loosely trapped. In our tests such ones came out up to 1.1 eV deeper than in HSE06, so that charge's energy and levels aren't settled.", "These numbers aren't settled, and are only for information. The charges that came out stable are +1, 0 and −1. With the Fermi level at the valence-band top, the formation energy came out at 3.01 eV at a charge of 0. A localised carrier's energy is from an orbital of the distorted cell without it, and moves with its band edge from r²SCAN to HSE06. Counted from the valence-band top, the runs put the level (+1/0) at 5.28 eV and the level (0/−1) at 5.69 eV.", "F₂ and O₂ are taken as no richer than at 1000 K and 1 bar, and all else is at 0 K. With the Fermi level less than 2.27 eV above the valence-band top its energy is below zero, so it would form until it had pushed the Fermi level back.", "Only the nearest neighbours are listed, so longer bonds may be left out. HSE06 often makes so wide a gap too narrow, by a few tenths of an eV or, in the widest, by over 2 eV, so levels may lie further from one edge or both than is given, and one just inside the true gap may be missed. The edges' error also passes into the formation energies of charged states, and of those with a shallow or localised carrier."], "on_the_method": {"known_error": "Twenty donors' levels were 0.15 eV from measured ones on average, but the seven deeper than 0.1 eV were 0.4 off and the worst 1.4; formation energies were 0.5 eV off for Schottky and Frenkel pairs, nearly all in halides, and a like calculation of neutral oxygen vacancies was 0.8 eV off."}}, "run_times": {"this_property": ["Our DFT code, r²SCAN single point (32 atoms, 36 k-points): 13 s on 16 vCPUs (Intel Xeon).", "Our DFT code, HSE06 single point with band energies (32 atoms, 18 k-points, bands at 1 k-point): 76 s on 16 vCPUs (Intel Xeon).", "Our DFT code, r²SCAN single point with band energies (32 atoms, 60 k-points, bands at 4 k-points): 10 s on 16 vCPUs (Intel Xeon).", "Our DFT code, r²SCAN DFPT Γ-point phonons, permittivity and Born charges with their ground state (32 atoms, 36 k-points, further k-points of its own for the field's response): 1.8 min on 16 vCPUs (AMD EPYC).", "pydefect, finite-size charge corrections, 17 runs: 2 to 4 s each on 4 vCPUs, summing to 36 s.", "Its runs, timed or not, include those on the perfect crystal, and any on an element, but not those behind its hull of competing phases."]}}